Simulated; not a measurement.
{"material": "amorphous Si₇₄H₂₀N₆ at 2.265 g/cm³", "nominal_atomic_percent": {"H": 20.0, "N": 6.0, "Si": 74.0}, "how_its_cells_were_made": "Learned potentials (NEPs) cooled 6 melts of about 115 atoms (starting temperature 2100 to 2300 K) at 19 to 300 K/ps, at the stated density. Of several coolings of each, the amorphous one of lowest energy was annealed by the learned potential PET-MAD. The amorphous ones were 5 from NEP89 and 1 from the NEP fitted to PBEsol. VASP, in r²SCAN+rVV10 without spin, then relaxed each glass's atoms at 0 K. Springs hindered gas molecules from forming while it was hot. The density is an input. So fast a quench leaves far more dangling bonds than a real film has, and the composition may really crystallise or unmix.", "cell": "Number 4 of 6. One cell's values scatter about the glass's.", "atoms_in_the_cell": {"H": 23, "N": 7, "Si": 85}, "structure": {"method": "A learned potential's quench, last relaxed in r²SCAN+rVV10 by our DFT code.", "cubic_cell_side_angstrom": 12.252, "positions_angstrom": {"H": [[0.43, 11.11, 10.21], [2.59, 3.4, 5.18], [9.02, 6.41, 11.29], [1.32, 11.9, 5.02], [5.56, 0.82, 9.32], [11.16, 4.09, 10.28], [4.43, 9.72, 0.75], [5.19, 10.18, 10.79], [6.83, 9.28, 8.45], [8.87, 3.77, 8.13], [10.96, 2.71, 8.44], [10.23, 9.54, 1.37], [1.0, 1.78, 8.53], [1.98, 1.19, 6.67], [7.6, 8.16, 10.26], [12.24, 0.57, 7.99], [5.9, 7.98, 11.85], [9.42, 3.55, 5.92], [2.69, 11.58, 8.84], [5.37, 5.24, 1.16], [2.47, 5.64, 4.2], [10.19, 8.25, 6.4], [7.16, 4.76, 11.47]], "N": [[2.84, 5.4, 6.91], [11.41, 0.18, 8.43], [2.34, 9.4, 10.49], [4.73, 10.7, 10.06], [6.3, 4.07, 3.26], [4.81, 4.97, 5.44], [8.98, 3.28, 3.36]], "Si": [[10.24, 8.08, 1.71], [1.72, 4.77, 11.72], [0.14, 7.53, 2.39], [3.1, 4.78, 5.22], [2.93, 7.2, 6.49], [10.89, 4.91, 1.01], [9.01, 11.75, 1.55], [6.0, 5.47, 4.25], [5.81, 5.2, 10.57], [3.03, 10.96, 10.16], [2.05, 9.94, 3.31], [4.11, 11.17, 1.01], [4.97, 11.54, 6.79], [11.81, 4.61, 4.75], [6.54, 5.43, 8.39], [1.1, 9.14, 11.72], [0.72, 7.8, 6.44], [2.87, 2.95, 10.96], [4.98, 1.48, 6.08], [4.65, 4.81, 7.19], [1.74, 1.07, 5.2], [7.88, 6.84, 7.17], [10.18, 1.44, 8.42], [2.02, 2.81, 8.8], [3.68, 2.84, 2.14], [10.23, 6.76, 12.1], [2.29, 1.82, 0.65], [3.67, 6.88, 1.47], [4.18, 8.34, 7.95], [0.45, 1.65, 2.15], [9.54, 4.33, 4.65], [6.87, 1.65, 11.12], [5.12, 2.95, 10.16], [4.2, 2.67, 7.97], [0.1, 11.11, 0.16], [10.08, 7.41, 7.65], [8.86, 0.77, 10.21], [10.37, 9.47, 4.48], [3.21, 10.01, 6.57], [11.88, 3.72, 11.53], [6.38, 8.61, 7.19], [3.75, 1.37, 4.05], [3.24, 7.96, 10.04], [10.61, 0.69, 4.94], [4.0, 11.39, 3.31], [8.13, 6.17, 4.95], [7.35, 2.76, 3.75], [7.44, 3.26, 8.2], [0.43, 11.56, 2.4], [10.53, 8.94, 9.47], [6.78, 10.44, 5.83], [11.01, 2.02, 0.61], [8.77, 8.03, 3.57], [8.93, 1.05, 6.46], [0.78, 9.99, 7.15], [7.96, 11.13, 9.2], [12.23, 2.31, 4.4], [11.82, 5.82, 6.89], [5.17, 7.48, 3.18], [2.42, 4.89, 1.73], [7.16, 0.63, 2.5], [0.28, 8.67, 4.36], [2.28, 11.96, 12.09], [6.91, 8.98, 2.45], [6.17, 12.19, 0.44], [6.29, 10.91, 3.61], [0.29, 5.27, 2.64], [5.71, 11.62, 8.98], [7.11, 2.38, 6.06], [3.53, 8.48, 4.65], [11.89, 10.84, 8.97], [8.71, 11.07, 7.01], [10.31, 0.05, 11.94], [10.94, 10.91, 6.2], [7.49, 3.37, 0.29], [2.01, 8.5, 1.46], [9.36, 3.33, 1.67], [5.7, 3.87, 1.66], [1.44, 4.98, 8.07], [10.53, 11.39, 3.22], [8.43, 9.35, 10.61], [1.52, 6.35, 10.0], [7.62, 10.18, 0.5], [4.75, 7.05, 11.62], [11.94, 7.59, 10.75]]}}, "density": {"method": "It's an input.", "g_per_cm3": 2.27}, "pressure": {"method": "The static pressure at that density, in r²SCAN+rVV10 by our DFT code.", "known_error": "It was within 1.5 GPa of VASP's in 19 films. It depends on the quench, and isn't a prediction of a deposited film's stress.", "gpa": 2.8}, "thermal_conductivity": {"method": "Calculated by the harmonic theory of Allen and Feldman, in r²SCAN+rVV10 without spin, by our plane-wave PAW DFT code. That relaxed the cell's atoms again at its volume, to 0.003 eV/Å, and found its force constants by perturbation theory, at 500 eV and the k-point (¼, ¼, ¼). They were interpolated to 4×4×4 wavevectors. The long-ranged forces of the Born charges are left out in this cell, where the filled and empty levels at that k-point, which may be a defect's, lie within 0.5 eV, and the levels there are smeared by 0.05 eV. A mode's diffusivity sums its couplings to the others by the heat flux, and we gave that sum's delta function a Gaussian's standard deviation of 1.2 meV, which is four spacings of the lower half of the modes. The modes have Bose–Einstein statistics, and the structure is frozen at every temperature. Anharmonicity, the long free paths of sound waves, any electrons' heat and a film's interfaces are left out.", "known_error": "It failed its check, and can read far too low. For 17 films of silicon nitride, silicon and carbon at room temperature, it gave a median 0.7 of the measured value, and 0.4 to 1.0 for eight in ten. It told them apart no better than one constant does. Hydrogenated silicon came out at a third of the measured value, and a bulk diamond-like carbon at under a tenth. Three carbon films read 0.8 to 1.5 at room temperature, and 0.4 to 0.9 at 100 K.", "cautions": ["Some of these results are doubtful; see the notes after them."], "at_300_k_w_per_m_k": 0.627, "along_x_y_and_z_at_300_k_w_per_m_k": [0.7, 0.543, 0.637], "by_temperature_w_per_m_k": {"100 K": 0.372, "150 K": 0.489, "200 K": 0.558, "250 K": 0.6, "300 K": 0.627, "400 K": 0.657, "500 K": 0.672, "600 K": 0.681}, "notes_on_the_results": {"cautions": ["In this cell, halving or doubling the Gaussian changes the value at 100 K by 11%."]}}, "run_times": ["r²SCAN+rVV10 relaxation, perturbation theory and Allen–Feldman sums in our DFT code (115 atoms): 1,405 s on 16 vCPUs (AMD EPYC)."]}